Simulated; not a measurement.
{"formula": "Rb4Pu3SbTe8", "space_group": "R-3m", "property": "magnetic ground state among collinear orders", "method": {"name": "r²SCAN+rVV10", "program": "dft", "known_error": "On compounds of Ce, Yb and the actinides in our tests, it told rightly whether a magnet has a net moment or is an antiferromagnet in 29 of 41, and gave moments to 30 of 43 that have no magnetic order."}, "notes": ["The moments are spins alone, and a site's is that within a sphere whose radius is about 0.4 of its atom's shortest bond.", "A label such as Te1 counts that element's sites, in the structure's order.", "The values with spin–orbit coupling rest on a further run, with no atom moved and the spins started along c. All the others leave it out. A small change in an actinide's spin doesn't show that the coupling matters little.", "A partly filled 5f shell has several states in r²SCAN, and a calculation can end in one that is up to 0.1 eV per atom above the lowest, with another gap and another ranking of the magnetic orders.", "The moments on plutonium are the spins alone, without the orbital moment, which opposes the spin and is usually as large or larger. The real moments on plutonium, and their order, may be quite different, or they may vanish. With five 5f electrons plutonium's real moment is about 1 μB at most, and with six it is zero, so a larger spin here doesn't mean a larger real moment.", "With moments on an open 5f shell, the gap in r²SCAN+rVV10 was typically one to two thirds of HSE06's in our tests, both without spin–orbit coupling, which may narrow them.", "With spin–orbit coupling a gap in r²SCAN+rVV10 is usually too narrow, so it needn't be nearer the real one than the gap without."], "caution": "Some of these results are doubtful; see the notes after them.", "structure": {"cell": {"a": 9.18, "c": 25.116}, "sites": [["Rb", "3a", 0, 0, 0], ["Rb", "9e", 0.5, 0, 0], ["Pu", "9d", 0.5, 0, 0.5], ["Sb", "3b", 0, 0, 0.5], ["Te", "6c", 0, 0, 0.2351], ["Te", "18h", 0.1643, 0.8357, 0.5671]], "relaxed_in": "r²SCAN+rVV10", "starting_structure": "a calculated one from the Alexandria database"}, "values": {"magnetic_order": "ferromagnetic", "kind_of_order_is_decided_in_this_method": false, "net_moment_μB_per_formula_unit": 15.0, "magnetisation_T": 0.29, "site_moments_μB": {"Pu": 4.99, "Te1": -0.09, "Te2": -0.06}, "with_spin_orbit": {"sizes_of_spin_moments_μB": {"Pu": 4.8}, "net_spin_moment_μB_per_formula_unit": 14.59}, "without_it_on_the_same_k_points": {"sizes_of_spin_moments_μB": {"Pu": 4.99}, "net_spin_moment_μB_per_formula_unit": 15.0}, "list_of_orders": [{"order": "spins opposed in none of the Pu–Pu pairs at 4.59 Å and all at 8.78 Å", "energy_meV_per_magnetic_atom": -0.2}, {"order": "parallel spins", "energy_meV_per_magnetic_atom": 0}, {"order": "spins opposed in 1/3 of the Pu–Pu pairs at 4.59 Å and 1/6 at 8.78 Å", "energy_meV_per_magnetic_atom": 8.2}, {"order": "spins opposed in 2/3 of the Pu–Pu pairs at 4.59 Å and 1/3 at 8.78 Å", "energy_meV_per_magnetic_atom": 16.9}]}, "ground_state": {"method": "r²SCAN+rVV10", "program": "dft", "energy_above_hull_meV_per_atom": 0}, "notes_on_the_results": {"notes": ["By their coarse meshes of k-points, the list's energies can be several meV off.", "The magnetic order is undecided, since the lowest states are too close to rank with confidence. One of them has opposed spins and no net moment, and the values are for another.", "No state is clearly lower than this one, of those found from six collinear starts. The list's distances and energies, per Pu, are from rougher runs with fewer k-points, on the structure relaxed from parallel spins. With the full k-points, and relaxed only where that promised a gain, the best other state lies 0.2 meV per Pu lower. That is so slight that parallel spins are shown by convention. The list leaves out further states, from +17.1 up."]}}